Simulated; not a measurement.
{"step": "CHC* → C2* + H*", "covered_by": "CN*, 4 in the cell, or 3.9 a nm²", "face": "Ru(0001)", "about": "Part of a network of reactions for the thermal atomic layer deposition of Ru on itself. The slab was cut from the crystal at rev-vdW-DF2's lattice (a = 2.711, c = 4.276 Å), and is 6.4 Å thick, with its lowest 50% of atoms held. In rev-vdW-DF2's tests of this slab with Cl, CO and an adatom, a finer k-mesh than the energies' moved an energy of adsorption by up to 0.01 eV (0.5%), a wider cell (where the site was the same) by 0.01 eV (0.6%), and more held layers by 0.07 eV (3.3%), where the percentages are of those energies' mean size.", "method": "Plane-wave PAW DFT in our DFT code. rev-vdW-DF2 made the structures and vibrations, from starts that learned potentials proposed, and r²SCAN+rVV10, optB88-vdW and RPBE are single points on those structures. optB88-vdW is close kin to rev-vdW-DF2, so their agreement shows little. RPBE has no dispersion, so it binds large fragments too weakly, to the slab and to each other. A star marks what is adsorbed. Energies are electronic, with no zero-point energy unless they say so. PET-MAD ran with D3 dispersion. The slab is Ru64, with its lowest 32 atoms held, in a cell of 1.02 nm² by 22.5 Å, with a dipole correction. Its k-mesh is 2×2 shifted for structures and 3×3 shifted for energies, which are extrapolated from a Gaussian smearing of 0.2 eV. Each energy had a search for lower electronic states. rev-vdW-DF2's also tested for a magnet, and the other methods have spin only where it found one. In a bond or a structure the slab's atoms are marked (s) and the layer's (l), and z is from the slab's highest atom under the layer alone. Atoms count as bonded within 1.22 times the sum of their covalent radii plus 0.1 Å, and hollows of different stacking aren't told apart. Wavenumbers are with the slab held still, so by the reduced mass the stretch of a bond to one of its atoms is too low, by up to about half where that atom is much the lighter. The layer is held still too, so the stretch of a heavy atom's bond to one of its light atoms can be several times too low. The layer's copies are spectators, and whatever the equation names is added to them. Every structure has that same count, which stay whole on the slab but are arranged anew, and its energy is taken against the layer alone, as its own search arranged it, which needn't be the lowest way. What is added can squeeze the spectators into the rest of a small cell, which can cost more than on a wide face at this coverage. Only a metal atom that is added, bare or in a complex, may bond to spectators, and not if one of its ligands is their like. Any other bond to one counts as another species, and so as another step. Whether such a layer would form, or last at a process's temperature, isn't tested here. Each reactant and product is at its lowest found, in a cell of its own with the whole layer.", "the_layer_alone_in_rev-vdW-DF2": {"copies_by_their_bonds": {"C to 3 Ru; N to 2 Ru": 4}}, "search": "The learned potential PET-MAD began 18 scans and 40 guesses with the bonds half made, tried tops in 112 further arrangements of the spectators, and refined the lowest. DFT tried 3 of its lowest paths, and a lower one may exist. Moves between sites, of the spectators too, are taken to be faster than the step.", "known_errors": ["Against 15 barriers of small molecules on Ru, Rh, Ir and NiAl, derived from measurements (three are those of functionals that match molecular beams, one of them RPBE), the mean absolute error was 0.41 eV (46% of the mean size) in rev-vdW-DF2, 0.50 (55%) in r²SCAN+rVV10, 0.35 (39%) in optB88-vdW and 0.16 (18%) in RPBE. On average rev-vdW-DF2 put the 7 from the gas 0.56 eV (77%) too low, the 5 splittings on the surface 0.29 eV (31%) too low and the 3 recombinations 0.28 eV (22%) too high. In rev-vdW-DF2, 29 differences between them of over 0.2 eV (0.87 on average) were 58% off, and 86% had the right sign. So rev-vdW-DF2 missed our pass mark (0.2 eV and 25%, with differences under 50% off and 85% right in sign). RPBE met it. Trends between faces are barely tested. No measured case had a halogen, a precursor or a large ligand, or was on Mo or a silicide.", "That check is of clean faces. Among spectators only two values were checked, water's binding among O on Ru and CO's barrier to burning among O on Rh (with 0.44 of a layer, against the measured 0.5), and the mean absolute error was 0.18 eV (20% of the mean size) in rev-vdW-DF2, 0.33 (37%) in r²SCAN+rVV10, 0.18 (21%) in optB88-vdW and 0.27 (30%) in RPBE. These are too few for a pass.", "A lower arrangement may exist. A fragment that is no step's reactant has seldom had such a start.", "Of 161 random states and tops on covered faces, a search twice as long from another seed found one lower by over 0.1 eV for 29 (18%), by 1.12 eV at most, and only a higher one for 25. It found one for 1 of the 2 that had none.", "In 14 random cases with no spin in the narrower cells, VASP's r²SCAN+rVV10 gave the saddles' heights over their two ends within 0.008 eV of this program's on average (1.0% of their mean size), and 0.04 eV at worst."], "outcome": "The top is a saddle that was converged on DFT's forces, with a negative curvature along its mode. DFT relaxations from its two sides gave the structures before and after it. Those could stop at 0.05 eV/Å, so either may be a shelf and no true minimum.", "top_above_the_reactants_eV": {"covered": {"rev-vdW-DF2": 1.42, "r²SCAN+rVV10": 1.45, "optB88-vdW": 1.41, "RPBE": 1.45, "range": "0.04 eV, 3% of their mean size (0.04 eV without RPBE)"}, "clean": {"rev-vdW-DF2": 1.31, "r²SCAN+rVV10": 1.31, "optB88-vdW": 1.35, "RPBE": 1.37}}, "top_above_the_products_eV": {"covered": {"rev-vdW-DF2": 0.67, "r²SCAN+rVV10": 0.75, "optB88-vdW": 0.62, "RPBE": 0.6, "range": "0.15 eV, 23% of their mean size (0.13 eV without RPBE)"}, "clean": {"rev-vdW-DF2": 0.82, "r²SCAN+rVV10": 0.89, "optB88-vdW": 0.83, "RPBE": 0.82}}, "reaction_energy_eV": {"covered": {"rev-vdW-DF2": 0.75, "r²SCAN+rVV10": 0.7, "optB88-vdW": 0.79, "RPBE": 0.85, "range": "0.15 eV, 19% of their mean size (0.09 eV without RPBE)", "signs": "agree"}, "clean": {"rev-vdW-DF2": 0.48, "r²SCAN+rVV10": 0.42, "optB88-vdW": 0.52, "RPBE": 0.55}}, "rise_of_the_top_from_the_clean_face_eV": {"rev-vdW-DF2": 0.67, "r²SCAN+rVV10": 0.77, "optB88-vdW": 0.58, "RPBE": 0.71, "range": "0.19 eV, 28% of their mean size (0.19 eV without RPBE)", "signs": "agree"}, "rates": {"about": "By transition-state theory, at kT/h over the highest in free energy of the top and the two sides, with no tunnelling, diffusion or count of equivalent paths. Where two fragments meet, a constant is per site, and is to be multiplied by both coverages. The adsorbate's atoms vibrate harmonically on a rigid slab, with imaginary modes and those under 50 cm⁻¹ raised to that, which understates the entropy of what is loosely bound. They leave out the layer's own vibrations and the entropy of its arrangements.", "°C": [200, 300, 400], "forward": {"rev-vdW-DF2_zero_point_change_to_the_top_eV": -0.16, "rev-vdW-DF2_prefactor_over_the_top_at_300_°C_per_s": "1.2e+13", "log10_rate_constant_per_s": {"rev-vdW-DF2": [-0.4, 2.1, 3.8], "r²SCAN+rVV10": [-0.7, 1.8, 3.5], "optB88-vdW": [-0.3, 2.1, 3.8], "RPBE": [-0.7, 1.8, 3.5], "range": [0.4, 0.3, 0.3], "range_without_RPBE": [0.4, 0.3, 0.3]}}, "backward": {"rev-vdW-DF2_zero_point_change_to_the_top_eV": -0.04, "rev-vdW-DF2_prefactor_over_the_top_at_300_°C_per_s": "1.6e+13", "log10_rate_constant_per_s": {"rev-vdW-DF2": [6.4, 7.7, 8.6], "r²SCAN+rVV10": [5.6, 7.0, 8.0], "optB88-vdW": [7.0, 8.1, 8.9], "RPBE": [7.1, 8.3, 9.1], "range": [1.5, 1.3, 1.1], "range_without_RPBE": [1.4, 1.1, 0.9]}}}, "in_rev-vdW-DF2": {"apart": {"CHC*": "C to 3 Ru (×2)", "C2*": "C to 3 Ru (×2)", "H*": "H to 3 Ru"}, "along_the_path": {"before": {"eV_against_the_top_on_the_structures_mesh": -1.18, "parting_C2–H3_Å": 1.09, "bonded": "C to 3 Ru; C to 2 Ru"}, "top": {"eV_against_the_top_on_the_structures_mesh": 0.0, "parting_C2–H3_Å": 1.61, "bonded": "C to 3 Ru (×2); H to 1 Ru"}, "after": {"eV_against_the_top_on_the_structures_mesh": -0.68, "parting_C2–H3_Å": 3.2, "bonded": "C to 3 Ru (×2); H to 3 Ru"}}, "at_the_top": {"bonds_to_the_slab_Å": {"C1–Ru(s)": [2.1, 2.13, 2.15], "C2–Ru(s)": [1.97, 2.08, 2.1], "H3–Ru(s)": [1.7]}, "own_bonds_Å": {"C1–C2": 1.37}, "bader_charge_e": -0.78, "bader_charges_e": {"C1": -0.35, "C2": -0.45, "H3": 0.02}, "work_function_eV": {"the_layer_alone": 6.03, "with_it": 6.21}, "wavenumbers_cm-1": "947i 294 354 368 410 438 542 1279 1711", "to_the_nearest_spectators_Å": ["C2–N(l) 3.47", "C1–N(l) 3.53", "H3–C(l) 3.60"], "structure_Å": "C1 0.00 0.00 1.40; C2 0.02 1.36 1.24; H3 -0.07 2.87 1.80; Ru(s) -1.47 0.59 -0.03; Ru(s) 0.02 -1.62 0.05; Ru(s) 1.47 0.61 -0.05; Ru(s) 0.00 2.98 0.11; N(l) -3.35 1.81 1.93; N(l) 3.46 -0.36 1.97; C(l) -2.54 5.48 1.57"}}, "run_times": ["a search for a fragment's layers with the learned potential PET-MAD (92 atoms): 2,597 s on 16 vCPUs (AMD EPYC).", "anneals by molecular dynamics, and relaxations with a learned potential, and not DFT (72 atoms): 76 s on one shared H100.", "relaxations with a learned potential, and not DFT (72 atoms): 1 s on one shared H100.", "rev-vdW-DF2 relaxation of a slab in our DFT code, 4 runs (72 atoms): 41 to 58 s each on 16 vCPUs (AMD EPYC).", "rev-vdW-DF2 single point on a slab in our DFT code, with a search for lower electronic states, 3 runs (72 to 75 atoms): 35 to 324 s each on 16 vCPUs (AMD EPYC, Intel Xeon).", "a search for a fragment's poses with the learned potential PET-MAD (67 atoms): 72 s on 16 vCPUs (AMD EPYC).", "a search for a step's saddles with the learned potential PET-MAD, 2 runs (67 to 75 atoms): 527 to 913 s each on 16 vCPUs (AMD EPYC).", "a search for a fragment's poses among spectators with the learned potential PET-MAD (75 atoms): 253 s on 16 vCPUs (Intel Xeon).", "rev-vdW-DF2 search for a saddle and its ends in our DFT code, with the learned potential PET-MAD choosing the steps (75 atoms): 750 s on 16 vCPUs (AMD EPYC).", "r²SCAN+rVV10 single point on a slab in our DFT code, with a search for lower electronic states, 2 runs (72 to 75 atoms): 113 to 205 s each on 16 vCPUs (AMD EPYC, Intel Xeon).", "optB88-vdW single point on a slab in our DFT code, with a search for lower electronic states, 2 runs (72 to 75 atoms): 60 to 73 s each on 16 vCPUs (AMD EPYC, Intel Xeon).", "RPBE single point on a slab in our DFT code, with a search for lower electronic states, 2 runs (72 to 75 atoms): 32 to 43 s each on 16 vCPUs (AMD EPYC).", "rev-vdW-DF2 force constants of an adsorbate by finite differences in our DFT code (75 atoms): 489 s on 16 vCPUs (Intel Xeon)."]}